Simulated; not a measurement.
{"formula": "In2TeSe", "space_group": "P-6m2", "property": "spin–orbit splittings at the band edges", "method": {"name": "r²SCAN with spin–orbit coupling", "program": "dft", "known_error": "In our tests on 11 semiconductors with no atom heavier than tellurium, r²SCAN's split-off energies were typically 5% under the measured ones (in Carrier and Wei, arXiv:cond-mat/0403409), while its gaps are usually too narrow, and its spin splittings have had only one test against measurement (Sakano et al., arXiv:1205.3005)."}, "notes": ["The bands, and so the gap, were made self-consistent with spin–orbit coupling, with no atom moved.", "The remaining notes are on the crystal's structure and ground state.", "The ground state's two gaps alone don't show whether spin–orbit coupling has inverted the bands."], "caution": "Some of these results are doubtful; see the notes after them.", "structure": {"cell": {"a": 4.17, "c": 17.248}, "sites": [["In", "2g", 0, 0, 0.0803], ["In", "2h", "1/3", "2/3", 0.419], ["Te", "2i", "2/3", "1/3", 0.1647], ["Se", "2g", 0, 0, 0.3504]], "relaxed_in": "r²SCAN+rVV10", "starting_structure": "a calculated one, made by putting other elements into a structure from the Materials Project or the Crystallography Open Database and relaxing it with the learned potential PET-OMat"}, "values": {"r²SCAN_gap_without_the_coupling_eV": 0.43, "r²SCAN_gap_with_the_coupling_eV": 0.33, "valence_top_at": "Γ", "conduction_bottom_at": "Γ", "valence_spin_splitting_meV": 0, "valence_spin_splitting_coefficient_α_eV_Å": "under 0.05", "conduction_spin_splitting_meV": 0, "conduction_spin_splitting_coefficient_α_eV_Å": "under 0.05"}, "ground_state": {"method": "r²SCAN+rVV10", "program": "dft", "energy_above_hull_meV_per_atom": 19, "magnetic_order": "none"}, "notes_on_the_results": {"notes": ["In so narrow a gap the coupling may have inverted the bands, which this calculation doesn't check.", "Without the coupling, neither edge is a threefold level that lies clear of the other bands, so no split-off energy is given.", "Spins at the valence edge: the band's two branches lie within 1 meV of each other. Near Γ they have no splitting that is linear in k, or one with a coefficient under 0.05 eV Å.", "Spins at the conduction edge: the band's two branches lie within 1 meV of each other. Near Γ they have no splitting that is linear in k, or one with a coefficient under 0.05 eV Å.", "The remaining notes are on the crystal's structure and ground state.", "In r²SCAN+rVV10, a gap as narrow as this crystal's is often half the real one, or less."]}, "run_times": {"this_property": ["r²SCAN single point, 2 runs (8 atoms): 6 s (72 k-points) and 12 s (243 k-points) on 4 vCPUs (AMD EPYC).", "r²SCAN single point with band energies, 2 runs (8 atoms, 128 k-points): 15 s (bands at 3 k-points) and 40 s (bands at 78 k-points) on 4 vCPUs (AMD EPYC).", "r²SCAN+SOC single point with band energies (8 atoms, 98 k-points, with a search for the band edges): 56 s on 16 vCPUs (AMD EPYC).", "Together these used 20 vCPU-minutes."]}}